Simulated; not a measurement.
{"formula": "BiTe2", "space_group": "C2/m", "property": "refractive index and optical absorption", "method": {"name": "r²SCAN+rVV10 by independent particles, moved to HSE06's gap, without excitons, local fields, phonons or spin–orbit coupling", "program": "dft", "known_error": "In our test on PbTe, whose gap spin–orbit coupling nearly closes, this method falsely made it a solar cell of 28% efficiency."}, "notes": ["Local fields would lower the index and the absorption most for light polarised perpendicular to its layers. In our tests on four layered semiconductors, that index less the one within the layers was 0.2 to 0.6 too high, so a large birefringence may be half the real one, and a small one many times too small or of the wrong sign. If p, d or f levels of Bi and Te form a band edge, spin–orbit coupling mixes them, which can shrink the spread between polarisations.", "The onsets share the error of HSE06's gap. In our tests on 56 compounds of Tl, Pb or Bi, HSE06 without spin–orbit coupling missed the measured gap by 0.5 eV on average, and was usually too wide.", "Coordinates of k are in the reciprocal axes of the conventional cell.", "The remaining notes are on the crystal's structure and ground state.", "Without spin–orbit coupling, the gap in r²SCAN+rVV10 of a compound of Pb, Bi or Po can be far wider than the real one, as it is in PbTe and Bi₂Te₃.", "With spin–orbit coupling a gap in r²SCAN+rVV10 is usually too narrow, so it needn't be nearer the real one than the gap without."], "caution": "Some of these results are doubtful; see the notes after them.", "values": {"refractive_index_at_long_wavelengths": 4.56, "electronic_permittivity": 20.8, "refractive_index_at_589_nm": 5.07, "refractive_index_at_589_nm_by_polarisation": {"along b": 4.07, "at 18° from c": 5.58, "at 56° from a": 5.45}, "birefringence_at_long_wavelengths": 0.924, "birefringence_at_589_nm": 1.511, "abbe_number": null, "onset_of_direct_absorption_at_1_per_μm_eV": 0.74, "onset_above_band_gap_eV": 0.04, "onset_of_direct_absorption_at_10_per_μm_eV": 1.31, "direct_absorption_at_589_nm_per_μm": 53, "efficiency_of_an_ideal_solar_cell_0.5_μm_thick_by_direct_absorption_percent": 22.3}, "structure": {"cell": {"a": 18.362, "b": 4.422, "c": 13.193, "beta": 128.14}, "sites": [["Bi", "4i", 0.1164, 0, 0.4045], ["Bi", "4i", 0.1969, 0, 0.0854], ["Te", "4i", 0.1542, 0, 0.8325], ["Te", "4i", 0.2954, 0, 0.6616], ["Te", "4i", 0.4082, 0, 0.4494], ["Te", "4i", 0.4624, 0, 0.0645]], "relaxed_in": "r²SCAN+rVV10", "starting_structure": "a guess, made by putting other elements into another crystal's structure, and relaxing or resizing it with learned potentials"}, "ground_state": {"method": "r²SCAN+rVV10", "program": "dft", "energy_above_hull_meV_per_atom": 47, "magnetic_order": "none"}, "notes_on_the_results": {"notes": ["Spin–orbit coupling takes much of HSE06's gap, so this spectrum, which lacks it, may be far from the real one.", "Every transition is moved up by 0.20 eV, which makes the least direct gap 0.72 eV, as in HSE06. That is also its band gap, to within 0.02 eV.", "The transition across r²SCAN+rVV10's least direct gap, at a point near k = (0.94, 0.26, −0.52), is allowed: its Kane energy 2|p|²/m is 1.97 eV, as a mean over polarisations.", "Some polarisation reaches 1 per μm at 0.72 eV, and at 1.16 eV all of them do, a spread of 0.45 eV. The first polarisation lies along b and the last nearly perpendicular to the ab plane, 90° apart.", "Up to 8 eV, the mean ε₂, smoothed, has a peak of 27 at 2.8 eV.", "Light of 589 nm lies above the direct gap, so the index there is the real part of a complex one, which we haven't tested and which can change fast with the wavelength. The mean index doesn't rise from 656 nm to 486, where it is 5.17 and 4.47, so it has no Abbe number.", "Sunlight (AM1.5G) offers 60.7 mA/cm² above the band gap of 0.70 eV, of which a film 500 nm thick on a mirror, with no reflection at its front, absorbs 57.4. With only the radiative loss of a perfect absorber with that gap, a film's efficiency would be 22.3%.", "Spin–orbit coupling, which is left out, narrows the least direct gap by 0.43 eV, and may move the onsets by as much. A solar cell's efficiency could be far from this one.", "Spin–orbit coupling may invert these bands, which would make this spectrum's edge false.", "The remaining notes are on the crystal's structure and ground state.", "Learned potentials relaxed some other structures of this formula and put them higher, and DFT didn't calculate them, so one may still be lower."]}, "run_times": {"this_property": ["HSE06 single point with band energies (12 atoms, 48 k-points, bands at 6 k-points): 30 s on 32 vCPUs (AMD EPYC).", "r²SCAN+rVV10 single point with independent-particle optics, 2 runs (12 atoms, 80 k-points): 17 s (1 k-point for the optics, 21 empty bands) and 14 min (72 empty bands) on 16 vCPUs (AMD EPYC).", "Together these used 4.2 vCPU-hours."]}}